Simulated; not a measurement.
{"subject": "diamond with B on 3.12% of the C sites (5.5×10²¹ cm⁻³)", "series": ["Dopants on 3.12% of the C sites of diamond (5.5×10²¹ cm⁻³)", "B in diamond"], "host": {"name": "diamond", "space_group": "Fd-3m", "conventional_vectors_ang": {"a": [3.56, 0.0, 0.0], "b": [0.0, 3.56, 0.0], "c": [0.0, 0.0, 3.56]}, "about": "Its lattice was relaxed beforehand in our DFT code, with r²SCAN.", "conduction_edge_at": "0.73 of the way from Γ to X", "valence_edge_at": "Γ"}, "cell": {"about": "One neutral dopant in a periodic cell with the undoped lattice, so the dopants form an ordered array, all of them substitutional, with no pairs, clusters or compensating defects. It doesn't show whether so much can be dissolved, or how much of it would be active in a real sample. In particular, one neutral dopant can't form a negative DX centre by taking another's electron.", "formula": "C31B", "nearest_dopants_apart_ang": 6.2, "vectors_ang": [[-3.56, 3.56, 3.56], [3.56, -3.56, 3.56], [3.56, 3.56, -3.56]]}, "structure": {"method": "r²SCAN in VASP 6.6.1 (our patched build), on a k-mesh of 4×4×4, shifted off Γ, with our own optimiser. PBEsol first relaxed 6 starts with no symmetry in a cell of 64 atoms: the dopant on its site, with its neighbours moved out or in, with a bond broken in either of two ways, and shaken. r²SCAN then relaxed the lowest few there, each with the symmetry that it nearly had, and the best once more with no symmetry and a bond stretched. The lowest, and up to three others that might be lower at this concentration, were then relaxed in this cell. A form with less symmetry is taken only if it's lower by about 0.03 eV. In r²SCAN, a dopant whose valence differs from the replaced atom's began with a moment, and unless one is given lost it, or was lower without it. A hybrid's own relaxation, which wasn't run, might trap a carrier that this leaves free.", "site": "C site, beside 4 C", "point_group": "-43m", "keeps_the_site's_symmetry": true, "dopant's_move_ang": 0.0, "bonds_ang": ["C 1.583", "C 1.583", "C 1.583", "C 1.583"], "the_replaced_atom's_bonds_ang": ["C 1.541", "C 1.541", "C 1.541", "C 1.541"], "atoms_near_the_dopant_ang": ["B 0.000 0.000 0.000", "C -0.914 -0.914 -0.914", "C 0.914 0.914 -0.914", "C 0.914 -0.914 0.914", "C -0.914 0.914 0.914", "C 0.007 -1.784 1.784", "C 0.007 1.784 -1.784", "C -1.784 0.007 1.784", "C 1.784 1.784 -0.007", "C 1.784 -0.007 1.784", "C -1.784 1.784 0.007", "C -0.007 1.784 1.784", "C -0.007 -1.784 -1.784", "C 1.784 0.007 -1.784", "C 1.784 -1.784 0.007", "C -1.784 -0.007 -1.784", "C -1.784 -1.784 -0.007", "C -0.884 -2.669 0.884", "C 2.669 -0.884 -0.884", "C -0.884 0.884 -2.669", "C -2.669 -0.884 0.884", "C -2.669 0.884 -0.884", "C -0.884 2.669 -0.884", "C -0.884 -0.884 2.669", "C 2.669 0.884 0.884", "C 0.884 -0.884 -2.669", "C 0.884 -2.669 -0.884", "C 0.884 2.669 0.884", "C 0.884 0.884 2.669"]}, "lattice_strain": {"method": "r²SCAN in VASP 6.6.1 (our patched build): the doped cell's stress, less the undoped cell's and corrected for the plane waves' cutoff and the forces left on its atoms, over the host's stiffness. This is the strain that would free the cell, to first order, averaged over the dopant's orientations. It includes the free carriers' own effect. The bands below are at the undoped lattice, and the gap's further change is the undoped host's under this strain, in r²SCAN.", "known_error": "Against measured lattices, for 17 dopants in Si, Ge, diamond, GaAs, GaSb and two oxides, the median error in the strain over the dopants' density was 0.25 Å³, or 9%, with every sign right, which passed our check. In those oxides, Nb's in SrTiO₃ was 1% too large, and Sn's in In₂O₃ 37% too small. It has no layered host.", "mean_linear_strain_percent": 0.322, "linear_strain_over_the_dopants'_density_ang3": 0.58, "gap's_further_change_eV": -0.022}, "bands": {"method": "Each method is a self-consistent run in VASP 6.6.1 (our patched build) on the structure above, with a Gaussian smearing of 0.08 eV and no spin–orbit coupling. Our own script unfolds its orbitals by projecting them on the host's Bloch states. A doped cell's band edge is where most of the weight of the host's edge state has gone, so the dopant's own states may lie in the gap beyond it. Where the dopant splits degenerate states, an edge or valley is the mean of those that fold onto one k-point of the cell. Changes are from the same cell with no dopant, and an edge's own shift is against the mean potential at the cores of the host's atoms beyond the dopant's neighbours. A share on an atom is that of the weight within all the atoms' spheres. Carriers count as free where over half of their orbital (or 35%, if that gives a whole number of them) lies on the host's few states nearest the edge, or nearly all on its nearest dozen, and the edge itself holds some. Two filled orbitals that share one such state evenly count as one. The plane waves reach 430 eV, with the PAW files B_GW and C_GW. The undoped host's Fermi surface for that many carriers comes from fine k-meshes of its primitive cell, in the same method, at 0 K, and gives the rigid bands' values. The unfolded band's shift and slope at 4 pairs of k-points then give the values with the dopant, and those with the same carriers in a uniform background in its place. Those points lie away from the array's Bragg planes, on HSE06's surface for the nearest of 0.5, 1, 2 or 3 carriers in the cell. An ordered array also slows an orbital just by mixing in the host's states that it folds nearby, as a random alloy wouldn't. So the slope is divided by that which the same mixture of up to 14 of the nearest would have in the rigid bands. The Fermi level and the edges keep the array's repulsion between those states, except among nearly level ones, whose mean is taken. The optical mass is ne²/ε₀ωp², with ωp unscreened, so a measured plasma edge lies lower by about √ε∞. It has no enhancement by phonons. None of these functionals has the carriers' dynamical screening, which narrows a real doped crystal's gap, and only the hybrid has part of their exchange. The array folds host states near the valence edge onto each other, and the dopant's self-consistent potential mixes them. The scattering potential is the root-mean-square matrix element between those that first become nearly level, about 0.82 eV from the edge and 1.25 Å⁻¹ apart, times the cell's volume. Where a second band is nearly level at the same wavevector, the mean includes the element with it too, which may be zero by symmetry. In the Born approximation the rate of scattering between them goes as its square. It isn't a mobility, and says nothing of scattering between other states. It's left out where the dopant mixes them strongly with further levels.", "known_error": "The masses missed our check against measured plasma energies: for 10 pairs of host and dopant, HSE06's median error was 32%, and the meta-GGAs' 19 to 34%. In HSE06, Mo in In₂O₃ got no mass, and counts as a miss. P in Ge was within 1%, Sn in In₂O₃ about 10% too light, C in GaAs 45% too heavy, and Nb in SrTiO₃ 65% too light. Two labs' masses for Al in ZnO themselves differ by a factor of 1.8. The rise of the absorption edge, or of the Fermi level over the valence edge, missed our check: for 10 donors in oxides and GaN, HSE06's was always above the measured one, by a median of 0.24 eV, or 82%, and the meta-GGAs' by 0.23 to 0.29 eV. It had the right order in 39 of the 41 pairs of one lab's samples that differ by over 0.05 eV. The gap's narrowing by carriers missed our check: for Si in β-Ga₂O₃ and Zn in GaAs, HSE06 gave only about 12% of that inferred from measurements, and the meta-GGAs about 5%. In our tests on F in ZnO and Al in Si, a cutoff of 620 eV with finer grids moved the meta-GGAs' change of gap, Fermi level and mass by at most 1%. For Al in 54 atoms of Si, a finer k-mesh moved HSE06's by 3%, 1% and under 1%. The array's shape matters. For 147 dopants in two shapes of cell, scaled to one concentration, r²SCAN's change of gap differed by a median of 0.012 eV (28% of it), and for one in ten by over 0.04 eV, or more than its own size. Between two shapes of cell, for 120 donors and acceptors in r²SCAN, the dopant's effect on the Fermi level differed by a median of 0.006 eV (2% of its depth), and for one in ten by over 0.04 eV (9%). Its effect on the mass differed by under 4% of the mass for nine in ten.", "HSE06, a screened hybrid": {"k_mesh": "3×3×3, through Γ", "spin": "It was run without spin.", "outcome": "Each dopant gives 1 free hole to the host's valence band, or 5.5×10²¹ cm⁻³.", "undoped_gap_eV": 5.296, "gap_change_eV": -0.31, "conduction_edge": {"shift_eV": 0.267, "weight_kept_percent": 98, "on_the_dopant_percent": 2.4}, "valence_edge": {"shift_eV": 0.578, "weight_kept_percent": 94, "on_the_dopant_percent": 6.2}, "free_holes": {"with_the_dopant": {"fermi_level_below_the_valence_edge_eV": 0.802, "fermi_level_below_the_conduction_edge_eV": 5.787, "optical_mass_in_electron_masses": 0.541, "unscreened_plasma_energy_eV": 3.76}, "undoped_in_a_uniform_background": {"gap_change_eV": -0.108, "fermi_level_below_the_valence_edge_eV": 0.88, "optical_mass_in_electron_masses": 0.528, "unscreened_plasma_energy_eV": 3.8}, "undoped_with_rigid_bands": {"fermi_level_below_the_valence_edge_eV": 0.831, "optical_mass_in_electron_masses": 0.545, "unscreened_plasma_energy_eV": 3.75, "states_at_the_fermi_level_per_eV_cm3": 1.1e+22}}, "band_at_the_fermi_surface": {"slope_over_the_undoped_band's": 1.01, "at_each_pair_of_k_points": [1.02, 1.01, 1.0, 1.0], "with_only_the_seven_nearest_put_down_to_the_array": 1.0, "with_the_array's_own_slowing": 0.94, "weight_kept_percent": 84, "on_the_dopant_percent": 8.4, "mostly_in_its_shell": "p", "on_the_replaced_atom_when_undoped_percent": 3.1}, "scattering_potential_for_holes_eV_ang3": 63.0, "notes": ["The dopant's effect on the Fermi level's depth is uncertain. Against the uniform background it's -0.08 eV by the sampled k-points, but -0.05 eV by the two cells' own k-meshes, of a depth of 0.80 eV."]}, "r²SCAN, a meta-GGA": {"k_mesh": "6×6×6, shifted off Γ", "spin": "It was run without spin.", "outcome": "Each dopant gives 1 free hole to the host's valence band, or 5.5×10²¹ cm⁻³.", "undoped_gap_eV": 4.331, "gap_change_eV": -0.136, "conduction_edge": {"shift_eV": 0.261, "weight_kept_percent": 98, "on_the_dopant_percent": 2.2}, "valence_edge": {"shift_eV": 0.397, "weight_kept_percent": 94, "on_the_dopant_percent": 6.1}, "free_holes": {"with_the_dopant": {"fermi_level_below_the_valence_edge_eV": 0.756, "fermi_level_below_the_conduction_edge_eV": 4.95, "optical_mass_in_electron_masses": 0.565, "unscreened_plasma_energy_eV": 3.68}, "undoped_in_a_uniform_background": {"gap_change_eV": 0.052, "fermi_level_below_the_valence_edge_eV": 0.824, "optical_mass_in_electron_masses": 0.551, "unscreened_plasma_energy_eV": 3.72}, "undoped_with_rigid_bands": {"fermi_level_below_the_valence_edge_eV": 0.826, "optical_mass_in_electron_masses": 0.55, "unscreened_plasma_energy_eV": 3.73, "states_at_the_fermi_level_per_eV_cm3": 1.1e+22}, "rigid_bands'_change_with_spin_orbit_coupling": {"fermi_level's_depth_eV": 0.004, "optical_mass_percent": 0}}, "band_at_the_fermi_surface": {"slope_over_the_undoped_band's": 0.97, "at_each_pair_of_k_points": [0.98, 0.97, 0.97, 0.97], "with_only_the_seven_nearest_put_down_to_the_array": 0.96, "with_the_array's_own_slowing": 0.91, "weight_kept_percent": 85, "on_the_dopant_percent": 8.2, "mostly_in_its_shell": "p", "on_the_replaced_atom_when_undoped_percent": 3.1}, "scattering_potential_for_holes_eV_ang3": 56.0, "notes": ["The dopant's effect on the Fermi level's depth is uncertain. Against the uniform background it's -0.07 eV by the sampled k-points, but -0.20 eV by the two cells' own k-meshes, of a depth of 0.76 eV."]}, "TASK, a meta-GGA made for band gaps": {"k_mesh": "6×6×6, shifted off Γ", "spin": "It was run without spin.", "outcome": "Each dopant gives 1 free hole to the host's valence band, or 5.5×10²¹ cm⁻³.", "undoped_gap_eV": 4.302, "gap_change_eV": -0.135, "conduction_edge": {"shift_eV": 0.268, "weight_kept_percent": 98, "on_the_dopant_percent": 2.2}, "valence_edge": {"shift_eV": 0.403, "weight_kept_percent": 95, "on_the_dopant_percent": 5.6}, "free_holes": {"with_the_dopant": {"fermi_level_below_the_valence_edge_eV": 0.849, "fermi_level_below_the_conduction_edge_eV": 5.016, "optical_mass_in_electron_masses": 0.51, "unscreened_plasma_energy_eV": 3.87}, "undoped_in_a_uniform_background": {"gap_change_eV": 0.052, "fermi_level_below_the_valence_edge_eV": 0.918, "optical_mass_in_electron_masses": 0.498, "unscreened_plasma_energy_eV": 3.92}, "undoped_with_rigid_bands": {"fermi_level_below_the_valence_edge_eV": 0.92, "optical_mass_in_electron_masses": 0.497, "unscreened_plasma_energy_eV": 3.92, "states_at_the_fermi_level_per_eV_cm3": 9.8e+21}}, "band_at_the_fermi_surface": {"slope_over_the_undoped_band's": 0.97, "at_each_pair_of_k_points": [0.98, 0.98, 0.97, 0.97], "with_only_the_seven_nearest_put_down_to_the_array": 0.97, "with_the_array's_own_slowing": 0.92, "weight_kept_percent": 86, "on_the_dopant_percent": 7.7, "mostly_in_its_shell": "p", "on_the_replaced_atom_when_undoped_percent": 3.1}, "scattering_potential_for_holes_eV_ang3": 57.0, "notes": ["The dopant's effect on the Fermi level's depth is uncertain. Against the uniform background it's -0.07 eV by the sampled k-points, but -0.21 eV by the two cells' own k-meshes, of a depth of 0.85 eV."]}, "LAK, a meta-GGA made for gaps and bonding": {"k_mesh": "6×6×6, shifted off Γ", "spin": "It was run without spin.", "outcome": "Each dopant gives 1 free hole to the host's valence band, or 5.5×10²¹ cm⁻³.", "undoped_gap_eV": 4.751, "gap_change_eV": -0.15, "conduction_edge": {"shift_eV": 0.263, "weight_kept_percent": 98, "on_the_dopant_percent": 2.2}, "valence_edge": {"shift_eV": 0.413, "weight_kept_percent": 94, "on_the_dopant_percent": 6.2}, "free_holes": {"with_the_dopant": {"fermi_level_below_the_valence_edge_eV": 0.761, "fermi_level_below_the_conduction_edge_eV": 5.362, "optical_mass_in_electron_masses": 0.56, "unscreened_plasma_energy_eV": 3.69}, "undoped_in_a_uniform_background": {"gap_change_eV": 0.054, "fermi_level_below_the_valence_edge_eV": 0.832, "optical_mass_in_electron_masses": 0.547, "unscreened_plasma_energy_eV": 3.74}, "undoped_with_rigid_bands": {"fermi_level_below_the_valence_edge_eV": 0.835, "optical_mass_in_electron_masses": 0.545, "unscreened_plasma_energy_eV": 3.74, "states_at_the_fermi_level_per_eV_cm3": 1.1e+22}}, "band_at_the_fermi_surface": {"slope_over_the_undoped_band's": 0.97, "at_each_pair_of_k_points": [0.98, 0.97, 0.97, 0.97], "with_only_the_seven_nearest_put_down_to_the_array": 0.96, "with_the_array's_own_slowing": 0.91, "weight_kept_percent": 84, "on_the_dopant_percent": 8.5, "mostly_in_its_shell": "p", "on_the_replaced_atom_when_undoped_percent": 3.1}, "scattering_potential_for_holes_eV_ang3": 58.0, "notes": ["The dopant's effect on the Fermi level's depth is uncertain. Against the uniform background it's -0.07 eV by the sampled k-points, but -0.20 eV by the two cells' own k-meshes, of a depth of 0.76 eV."]}, "agreement": "The methods agree on the number of free carriers. At the undoped lattice the gap narrows in HSE06, r²SCAN, TASK and LAK. Against the rigid bands', the optical mass changes by no more than 8% in HSE06, r²SCAN, TASK and LAK."}, "repeat_in_a_second_code": {"method": "This case was drawn to be run in PBEsol in both VASP and Quantum ESPRESSO 7.5 (PseudoDojo's norm-conserving potentials, at 90 Ry), on the same structure and k-points. That tests the programs and potentials, and not the functional or our unfolding, since both take VASP's weights. Nor are these strains predictions, as the atoms aren't at rest in PBEsol.", "gap_change_eV": {"VASP": -0.137, "Quantum ESPRESSO": -0.139, "difference_percent": -1}, "valence_band's_slope_over_the_undoped_one's": {"VASP": 0.973, "Quantum ESPRESSO": 0.971, "difference_percent": 0}, "scattering_potential_for_holes_eV_ang3": {"VASP": 55, "Quantum ESPRESSO": 55, "difference_percent": 0}, "linear_strain_over_the_dopants'_density_ang3": {"VASP": 0.58, "Quantum ESPRESSO": 0.57, "difference_percent": -2}}, "run_times": ["PBEsol bands of the doped cell in Quantum ESPRESSO (32 atoms): 45 s on 32 vCPUs (AMD EPYC).", "PBEsol bands of the undoped cell in Quantum ESPRESSO (32 atoms): 62 s on 32 vCPUs (AMD EPYC)."]}